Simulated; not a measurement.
{"material": "amorphous Ti₀.₉Al₀.₁O₁.₆₇N₀.₁₉ on GaN", "family": "amorphous insulators on GaN and silicon carbide", "design": {"channel": "GaN", "host": "Ti", "guest": "Al", "share": 0.1, "nitrogen": 0.1}, "what": "one cell of amorphous Ti₀.₉Al₀.₁O₁.₆₇N₀.₁₉", "formula": "Al4Ti34N8O62", "method": "Quenched from the melt with the learned potential PET-MAD, which also gave the vibrations, and relaxed with its cell in r²SCAN (our DFT code). The gap with vibrations is from one snapshot, so its difference from the gap at rest is noisy. A gap is at Γ. It passes over one filled level for every 20 anions, and up to as many empty ones that are spread over fewer than ten atoms. The optical permittivity is from r²SCAN in VASP.", "check_against_measurements": {"summary": "Barriers for holes were compared with 18 photoemission values from three groups, mostly of simple oxides on GaN. A change of insulator within one group's values was 0.63 eV off, against 1.03 eV for predicting no change, but among the metal oxides alone it was hardly better than predicting no change. Barriers for electrons failed the same check (1.6 eV off, no better than no change), and oxynitrides, the interface's own dipole and the other properties are unchecked.", "properties": {"barrier for holes": {"bar": "missed, with an error in a change of 0.63 eV, where 0.5 was allowed and predicting no change gives 1.03", "least_change_taken_as_resolved": "0.65 eV"}}, "failed": {"barrier for electrons": "an error in a change of 1.63 eV, against a bar of 0.50 and 1.60 for predicting no change"}}, "known_limit": "Against 12 measured cases on GaN and SiC, ten of this method's conduction edges were within about 0.8 eV, as often high as low. MgO's was about 3 eV too low, and that of an oxide of Al and Ti 1.5 eV too high. So a change in the barrier for electrons between insulators was no better than predicting none.", "caveats": ["By our own rule, a cell is partly crystallised if its cations' strongest Bragg peak is over half a perfect crystal's. Glassy ones have 0.15 to 0.4 of it, and some lie between.", "The hybrid's gaps of these glasses can miss those of real films by about 2 eV either way. Silica's is 9.9 eV against a measured 8.9 (Afanas'ev and Stesmans, 2000), and MgO's barriers on GaN are 2.3 eV for holes and 0.1 for electrons, against a measured 1.2 and 2.8 (Supardan and colleagues, 2019)."], "quench_ps": 14.4, "partly_crystallised": false, "gap_ev": {"r2scan": 2.656, "hse06": 3.69, "dielectric_dependent_pbe0": 4.029, "dielectric_dependent_pbe0_with_vibrations": 3.907}, "cations": {"Al": {"anions_around": 4.5, "median_bond_angstrom": 1.783}, "Ti": {"anions_around": 5.265, "median_bond_angstrom": 1.937}}, "largest_force_left_ev_angstrom": 0.034, "structure_from_learned_potential": {"lattice_angstrom": [[11.165, 0.0, 0.0], [0.0, 11.165, 0.0], [0.0, 0.0, 11.165]], "sites_fractional": [["Ti", 0.3004, 0.9433, 0.6682], ["Al", 0.0965, 0.296, 0.9614], ["Ti", 0.2102, 0.881, 0.1522], ["O", 0.5883, 0.6849, 0.5917], ["Ti", 0.7988, 0.3699, 0.7488], ["O", 0.3497, 0.7772, 0.1915], ["Ti", 0.9913, 0.6404, 0.5311], ["O", 0.0405, 0.9588, 0.4115], ["N", 0.3172, 0.8948, 0.5114], ["O", 0.5986, 0.8857, 0.1386], ["O", 0.1286, 0.4418, 0.9033], ["Ti", 0.9473, 0.9804, 0.5516], ["O", 0.552, 0.2289, 0.4252], ["O", 0.1581, 0.8857, 0.7252], ["O", 0.3412, 0.2654, 0.2746], ["O", 0.7421, 0.7479, 0.7967], ["Ti", 0.5345, 0.0667, 0.4281], ["O", 0.9809, 0.6879, 0.3579], ["Al", 0.2212, 0.2841, 0.3763], ["Ti", 0.344, 0.6663, 0.8169], ["Al", 0.632, 0.5404, 0.255], ["Ti", 0.208, 0.4895, 0.5812], ["O", 0.2114, 0.2336, 0.0492], ["N", 0.4923, 0.5737, 0.8418], ["Ti", 0.6803, 0.9767, 0.0188], ["N", 0.0324, 0.9836, 0.9179], ["O", 0.834, 0.6392, 0.6039], ["Ti", 0.9232, 0.0793, 0.8055], ["Ti", 0.8114, 0.1023, 0.3166], ["O", 0.4406, 0.3123, 0.7164], ["O", 0.65, 0.1277, 0.0717], ["O", 0.8195, 0.85, 0.0386], ["O", 0.0221, 0.0929, 0.6407], ["O", 0.8214, 0.8639, 0.31], ["O", 0.103, 0.3585, 0.3122], ["Ti", 0.8618, 0.4403, 0.0683], ["O", 0.241, 0.8896, 0.9838], ["Ti", 0.4853, 0.4606, 0.6985], ["O", 0.0756, 0.2037, 0.8316], ["Ti", 0.4568, 0.144, 0.7168], ["Ti", 0.1445, 0.1977, 0.6794], ["O", 0.3971, 0.6681, 0.4227], ["O", 0.1386, 0.3529, 0.628], ["O", 0.1861, 0.1475, 0.4463], ["N", 0.4717, 0.5662, 0.1051], ["Ti", 0.4611, 0.3617, 0.4088], ["Ti", 0.1114, 0.8439, 0.8693], ["O", 0.9579, 0.3179, 0.0342], ["O", 0.1763, 0.8194, 0.3184], ["O", 0.5218, 0.0618, 0.5958], ["O", 0.698, 0.4722, 0.1271], ["Ti", 0.3108, 0.1604, 0.1468], ["O", 0.581, 0.1617, 0.8287], ["O", 0.9247, 0.4574, 0.7708], ["O", 0.0377, 0.8534, 0.1407], ["O", 0.8329, 0.0594, 0.475], ["O", 0.9155, 0.4803, 0.2231], ["O", 0.396, 0.0487, 0.3575], ["N", 0.4344, 0.7627, 0.9484], ["O", 0.3963, 0.7793, 0.7035], ["O", 0.5905, 0.9152, 0.904], ["Ti", 0.2343, 0.0026, 0.3909], ["O", 0.3269, 0.5404, 0.6847], ["O", 0.7865, 0.3776, 0.5666], ["Ti", 0.8301, 0.3999, 0.4161], ["Ti", 0.8256, 0.7104, 0.945], ["Ti", 0.4105, 0.9383, 0.9502], ["N", 0.9166, 0.5763, 0.9803], ["O", 0.5277, 0.4607, 0.5369], ["O", 0.6586, 0.0398, 0.3088], ["O", 0.4015, 0.9976, 0.8042], ["O", 0.5092, 0.3396, 0.9965], ["O", 0.6602, 0.6667, 0.9864], ["Ti", 0.451, 0.7792, 0.5221], ["Ti", 0.2625, 0.6788, 0.3221], ["Ti", 0.6827, 0.5591, 0.567], ["Ti", 0.6591, 0.8561, 0.2931], ["O", 0.8639, 0.9482, 0.7093], ["O", 0.4119, 0.0587, 0.0579], ["O", 0.6152, 0.6981, 0.2539], ["O", 0.9061, 0.0647, 0.1868], ["N", 0.2867, 0.117, 0.6689], ["O", 0.561, 0.8727, 0.4298], ["O", 0.9661, 0.8063, 0.5729], ["O", 0.6607, 0.4792, 0.7173], ["O", 0.8131, 0.2617, 0.3288], ["Ti", 0.0405, 0.5572, 0.8465], ["Ti", 0.4906, 0.7241, 0.1154], ["Al", 0.8653, 0.7828, 0.7003], ["Ti", 0.6302, 0.2419, 0.9558], ["O", 0.8214, 0.053, 0.9429], ["O", 0.1844, 0.5824, 0.2217], ["O", 0.3004, 0.3894, 0.4689], ["O", 0.083, 0.5892, 0.6614], ["N", 0.2168, 0.0293, 0.2138], ["O", 0.164, 0.5944, 0.4501], ["Ti", 0.5689, 0.4947, 0.0015], ["Ti", 0.579, 0.7253, 0.8537], ["O", 0.5126, 0.4511, 0.2969], ["O", 0.9636, 0.7475, 0.8294], ["Ti", 0.0556, 0.5085, 0.3031], ["O", 0.1856, 0.6758, 0.8709], ["Ti", 0.9364, 0.9741, 0.0508], ["Ti", 0.9881, 0.8376, 0.3059], ["O", 0.7365, 0.371, 0.9203], ["O", 0.7199, 0.524, 0.3934], ["O", 0.8372, 0.2115, 0.7603], ["O", 0.9666, 0.4845, 0.4586]]}, "structure_after_r2scan": {"lattice_angstrom": [[11.302, 0.01, -0.101], [0.01, 11.068, -0.199], [-0.101, -0.199, 10.979]], "sites_fractional": [["Ti", 0.3021, 0.9424, 0.6774], ["Al", 0.0997, 0.2958, 0.9568], ["Ti", 0.2054, 0.8782, 0.1523], ["O", 0.5817, 0.6845, 0.6284], ["Ti", 0.8005, 0.3716, 0.7389], ["O", 0.3455, 0.7739, 0.1949], ["Ti", 0.9926, 0.6435, 0.5287], ["O", 0.0356, 0.9579, 0.4095], ["N", 0.316, 0.8869, 0.5164], ["O", 0.5999, 0.8795, 0.1341], ["O", 0.1326, 0.441, 0.9011], ["Ti", 0.9353, 0.9834, 0.5433], ["O", 0.5386, 0.2191, 0.4499], ["O", 0.1619, 0.8829, 0.727], ["O", 0.3402, 0.2589, 0.2828], ["O", 0.7451, 0.7578, 0.7935], ["Ti", 0.5256, 0.0556, 0.4391], ["O", 0.9848, 0.6856, 0.3528], ["Al", 0.2218, 0.2818, 0.3856], ["Ti", 0.3428, 0.6694, 0.827], ["Al", 0.6196, 0.5387, 0.2446], ["Ti", 0.2068, 0.4925, 0.5827], ["O", 0.2125, 0.2283, 0.0449], ["N", 0.4894, 0.5731, 0.8411], ["Ti", 0.68, 0.9711, 0.0144], ["N", 0.0321, 0.9881, 0.9171], ["O", 0.8315, 0.6442, 0.5992], ["Ti", 0.9262, 0.0844, 0.8008], ["Ti", 0.7923, 0.1154, 0.3092], ["O", 0.448, 0.3136, 0.7128], ["O", 0.6568, 0.1233, 0.0781], ["O", 0.8172, 0.8553, 0.0371], ["O", 0.0242, 0.0824, 0.637], ["O", 0.8178, 0.8561, 0.3162], ["O", 0.1084, 0.3552, 0.3128], ["Ti", 0.8655, 0.4415, 0.0616], ["O", 0.2425, 0.89, 0.9847], ["Ti", 0.4845, 0.4654, 0.694], ["O", 0.0726, 0.2042, 0.8221], ["Ti", 0.4582, 0.1451, 0.7244], ["Ti", 0.1459, 0.1943, 0.6673], ["O", 0.4014, 0.6633, 0.4245], ["O", 0.1416, 0.3515, 0.6218], ["O", 0.185, 0.148, 0.4578], ["N", 0.4888, 0.5644, 0.1101], ["Ti", 0.4622, 0.3547, 0.4063], ["Ti", 0.1091, 0.8449, 0.8701], ["O", 0.9645, 0.3176, 0.0317], ["O", 0.1732, 0.8216, 0.3178], ["O", 0.5132, 0.0423, 0.6091], ["O", 0.7072, 0.4817, 0.1219], ["Ti", 0.305, 0.1546, 0.1502], ["O", 0.5905, 0.1578, 0.8307], ["O", 0.9256, 0.4585, 0.7656], ["O", 0.0343, 0.8539, 0.1349], ["O", 0.8358, 0.0824, 0.4641], ["O", 0.9142, 0.4733, 0.2291], ["O", 0.3895, 0.0378, 0.3607], ["N", 0.4373, 0.7602, 0.9531], ["O", 0.3996, 0.7862, 0.7166], ["O", 0.5859, 0.909, 0.8958], ["Ti", 0.2318, 0.9971, 0.3967], ["O", 0.3274, 0.5453, 0.6845], ["O", 0.7822, 0.395, 0.5561], ["Ti", 0.8263, 0.4164, 0.3967], ["Ti", 0.8251, 0.7102, 0.9421], ["Ti", 0.4097, 0.9376, 0.958], ["N", 0.9231, 0.5796, 0.9826], ["O", 0.5314, 0.4672, 0.5305], ["O", 0.6471, 0.0345, 0.3173], ["O", 0.3965, 0.0124, 0.8205], ["O", 0.525, 0.34, 0.9906], ["O", 0.6675, 0.6607, 0.9654], ["Ti", 0.4538, 0.7758, 0.5317], ["Ti", 0.2623, 0.6804, 0.3277], ["Ti", 0.6847, 0.5556, 0.5695], ["Ti", 0.6587, 0.8546, 0.2977], ["O", 0.8575, 0.9526, 0.7001], ["O", 0.4167, 0.0552, 0.0751], ["O", 0.6078, 0.6991, 0.2609], ["O", 0.8979, 0.0634, 0.1947], ["N", 0.2875, 0.1177, 0.6756], ["O", 0.5623, 0.8659, 0.4402], ["O", 0.9663, 0.8082, 0.5695], ["O", 0.6618, 0.4802, 0.7215], ["O", 0.7884, 0.2766, 0.3119], ["Ti", 0.0438, 0.5575, 0.8472], ["Ti", 0.4869, 0.7273, 0.1204], ["Al", 0.8654, 0.7868, 0.6967], ["Ti", 0.6451, 0.2402, 0.9596], ["O", 0.8218, 0.0573, 0.9387], ["O", 0.187, 0.5799, 0.2228], ["O", 0.3053, 0.3948, 0.4706], ["O", 0.0834, 0.5909, 0.6621], ["N", 0.209, 0.0295, 0.2177], ["O", 0.1645, 0.5983, 0.4516], ["Ti", 0.5782, 0.4987, 0.9918], ["Ti", 0.5814, 0.7288, 0.828], ["O", 0.5342, 0.4179, 0.2893], ["O", 0.9631, 0.7472, 0.8264], ["Ti", 0.0594, 0.5052, 0.3022], ["O", 0.1841, 0.6762, 0.8769], ["Ti", 0.9329, 0.9823, 0.0482], ["Ti", 0.9843, 0.8362, 0.3007], ["O", 0.7476, 0.37, 0.9184], ["O", 0.7155, 0.5372, 0.3888], ["O", 0.838, 0.212, 0.7474], ["O", 0.9681, 0.485, 0.4562]]}, "run_times": ["r²SCAN and HSE06 on the channel's crystal in our DFT code (4 atoms): 11 s on 16 vCPUs (Intel Xeon).", "melt, quench and vibrations of the glass with PET-MAD, 6 runs (108 atoms): 2,006 to 2,192 s each on 4 vCPUs (AMD EPYC).", "r²SCAN relaxation of the glass in our DFT code, 6 runs (108 atoms): 226 to 893 s each on 16 vCPUs (AMD EPYC, Intel Xeon).", "levels of the glass in our DFT code, once with HSE06 and twice with dielectric-dependent PBE0, 6 runs (108 atoms): 317 to 508 s each on 16 vCPUs (AMD EPYC).", "melt and quench of the insulator on the channel with PET-MAD, 10 runs (291 atoms): 757 to 1,896 s each on 16 vCPUs (AMD EPYC, Intel Xeon).", "r²SCAN relaxation of the stack in our DFT code, 10 runs (381 atoms): 476 to 1,617 s each on 16 vCPUs (Intel Xeon)."]}